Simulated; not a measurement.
{"formula": "SrAuIn", "space_group": "Pnma", "property": "vacancy", "of": {"defect": "Sr vacancy", "charge": 0}, "method": {"name": "r²SCAN supercell, relaxed in a fixed cell", "program": "dft", "known_error": "In 25 pure metals the vacancy's energy was 0.3 eV from the measured one on average and up to 1.1 eV off; no alloy or metallic compound was checked, and of magnetic compounds only two oxides, whose O vacancies were 0.3 and 0.9 eV too high."}, "notes": ["It is in a supercell of 48 atoms that repeats every 11.5 Å.", "Its cell was run without spin, so no moment was looked for.", "In the compound the chemical potential of Sr is at most its element's, and wherever it is lower, the vacancy costs less by as much.", "The values leave out spin–orbit coupling."], "values": {"formation_energy_with_its_atom_put_in_its_element_eV": 2.36, "the_same_with_no_atom_moved_eV": 2.62, "element_as": "fcc Sr (space group Fm-3m, ferromagnetic in r²SCAN, unlike the real metal; the moments lower that metal by about 8 meV per Sr atom)", "change_of_net_moment_muB": null}, "structure": {"cell": {"a": 7.728, "b": 4.798, "c": 8.504}, "sites": [["Sr", "4c", 0.0256, 0.25, 0.1831], ["Au", "4c", 0.2834, 0.25, 0.884], ["In", "4c", 0.1548, 0.25, 0.5663]], "relaxed_in": "r²SCAN", "starting_structure": "a calculated one from the Materials Project"}, "ground_state": {"method": "r²SCAN", "program": "dft", "energy_above_hull_meV_per_atom": 0, "magnetic_order": "none"}, "notes_on_the_results": {"notes": ["Relaxing moves the nearest atoms: 5 Au by 0.06 Å outwards on average; 6 In by between 0.24 Å inwards and 0.03 Å outwards.", "A learned potential (PET-OMat) gave DFT its first guess, and found no other low minimum by pushing the atoms around this vacancy."]}, "run_times": {"this_property": ["The learned potential PET-OMat, relaxations of a supercell with a vacancy (47 atoms, 1 defect position): 33 s on 16 vCPUs (AMD EPYC).", "r²SCAN relaxation in a fixed cell, 2 runs (16 k-points, 4 steps): 46 s (47 atoms) and 50 s (48 atoms) on 16 vCPUs (AMD EPYC).", "r²SCAN single point, 3 runs: from 17 s (12 atoms, 500 k-points) to 3.6 min (47 atoms, 5×5×5 k-mesh) on 16 vCPUs (AMD EPYC), summing to 4.4 min.", "r²SCAN single point (12 atoms, 64 k-points): 14 s on 4 vCPUs (AMD EPYC).", "Together these used 1.8 vCPU-hours.", "Its runs, timed or not, include those on the perfect crystal, but not any shared ones behind its element's energy."]}}